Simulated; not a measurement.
{"formula": "TbMn6Sn6", "space_group": "P6/mmm", "property": "surface energy and work function", "of": {"face": "(1 0 -1 0)", "terminations": ["TbMn2Sn2, with 2 Sn at 1.64 Å beneath it as cut", "2 Sn, with 4 Mn at 0.82 Å beneath it as cut"]}, "method": {"name": "r²SCAN on a slab", "program": "our DFT code", "known_error": "In our r²SCAN tests on four faces of Fe and Ni, work functions were 0.25 to 1.0 eV too low, and Fe's mean surface energy matched measurement; other magnets' are untested."}, "notes": ["The slab was started in the crystal's magnetic order, and no other was tried at the face.", "The surface stress is rough: in our test on one face of a metal, it went from 0.8 to 1.9 N/m with the mesh and the thickness.", "The moments are sizes, for each element's outermost atoms, however deep those lie. Each is within a sphere whose radius is about 0.4 of its atom's shortest bond, so a change in that bond at the face changes the value by that alone.", "The cut breaks 15.4 Mn–Sn (2.79 to 2.96 Å), 15.4 Sn–Sn (3.28 to 3.61 Å), 7.7 Mn–Mn (2.84 Å), 7.7 Tb–Mn (3.63 Å) and 5.8 Tb–Sn (3.28 Å) bonds per nm², for the two new faces together.", "The slab's two sides differ, so its energy and stress are their means, and any pair of numbers is in the order of the terminations.", "The slab is bare and stoichiometric. A learned potential (PET-OMat) chose its cut and starting positions, from which r²SCAN relaxed it, with its middle held. A reconstruction may have been missed, and no other thickness was tried.", "The values leave out spin–orbit coupling.", "The remaining notes are on the crystal's structure and ground state.", "Tb is calculated as trivalent, with its 4f electrons held in the core, so their moment and levels are left out. Its PAW file is pslibrary's, regenerated with an added f projector that was set by agreement with VASP.", "The ground state's values with spin–orbit coupling are our DFT code's without it, plus the changes that VASP finds in r²SCAN, since our DFT code can't add it with our PAW files that hold 4f electrons in the core.", "r²SCAN can give a metal moments that are too large, or that the real one lacks, and can choose the wrong order.", "r²SCAN's large moments on Mn made several metals' volumes over 5% too large in our tests."], "caution": "The crystal's structure or ground state is in some doubt; see the notes after the results.", "structure": {"cell": {"a": 5.685, "c": 9.143}, "sites": [["Tb", "1a", 0, 0, 0], ["Mn", "6i", 0.5, 0, 0.2469], ["Sn", "2c", "1/3", "2/3", 0], ["Sn", "2d", "1/3", "2/3", 0.5], ["Sn", "2e", 0, 0, 0.3358]], "relaxed_in": "r²SCAN", "starting_structure": "a measured one from the Crystallography Open Database", "slab": {"atoms": 39, "thickness_A": 14.8, "surface_cell": {"a": 5.69, "b": 9.14, "gamma": 90.0}}}, "values": {"mean_surface_energy_J_per_m2": 0.9, "work_function_eV": [3.74, 4.41], "mean_tensile_surface_stress_averaged_over_directions_N_per_m": 0.9, "outer_atoms_move_out_from_slab_middle_A": [{"Tb": -0.14, "Sn": 0.0, "Mn": 0.01}, {"Sn": {"least": 0.04, "greatest": 0.17}}], "moment_within_spheres_of_topmost_atoms_μB": [{"Mn": 4.18}, {"Mn": 3.92}], "their_moment_within_spheres_in_the_crystal_μB": [{"Mn": 3.74}, {"Mn": 3.74}]}, "ground_state": {"method": "r²SCAN", "program": "our DFT code", "energy_above_hull_meV_per_atom": 5, "magnetic_order_without_4f_moments": "ferromagnetic", "kind_of_order_is_decided_in_this_method": false}, "notes_on_the_results": {"notes": ["The remaining notes are on the crystal's structure and ground state.", "Its volume ends 7% larger than in the measured structure from which it began, which is beyond the usual error.", "The magnetic order is undecided, since the lowest states are too close to rank with confidence."]}, "run_times": {"this_property": ["The learned potential PET-OMat, first guess at the structure, which DFT may not use (13 atoms): 9 s on 4 vCPUs (Intel Xeon).", "The learned potential PET-OMat, screening and relaxations of candidate slabs, 3 runs (at most 96 atoms): from 66 s (1 face) to 2.3 min (12 faces) on 16 vCPUs, summing to 4.7 min.", "Our DFT code, r²SCAN relaxation in a fixed cell, 4 runs (spin-polarised, cell with vacuum, 5 steps): from 70 s (26 atoms, 49 k-points) to 3.0 min (39 atoms, 28 k-points) on 16 vCPUs (AMD EPYC), summing to 8.2 min.", "Our DFT code, r²SCAN single point, 8 runs (spin-polarised): from 22 s (13 atoms, 800 k-points) to 5.9 min (39 atoms, 60 k-points, cell with vacuum) on 16 vCPUs (AMD EPYC), summing to 20 min.", "Together these used 8.9 vCPU-hours.", "These runs were for 4 cuts of its faces together."]}}